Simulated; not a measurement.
{"formula": "CeMg2Rh3", "space_group": "P-3m1", "property": "Bader charges", "method": {"name": "r²SCAN, with Bader's analysis of the density", "program": "our DFT code", "known_error": "In our tests on over 100 crystals, our DFT code's and VASP's mean charges of an element differed by 0.01 e in the median, and by about 0.3 e at most, in perchlorates, where our DFT code's match a calculation with all the electrons."}, "notes": ["Sites are numbered by element in the order of the structure's list, and are given only where an element's atoms differ by 0.05 e or more.", "A Bader charge is not an oxidation state: in a salt it's usually smaller, and in an alloy it also counts how the atoms share the space.", "Our own script averages the atoms' charges, and gives any maximum of the density on a bond between two like atoms of a non-metal or metalloid to those atoms.", "Electrons between the atoms, as in an electride, count as an atom's unless the density has a maximum there.", "The remaining notes are on the crystal's structure and ground state.", "r²SCAN leaves the 4f electron of trivalent Ce at the Fermi level, which can make an insulator a metal. A partly filled 4f shell has several states in r²SCAN, and a calculation can end in one that is up to 0.1 eV per atom above the lowest."], "values": {"mean_charges_e": {"Ce": 1.25, "Mg": 1.57, "Rh": -1.46}, "charges_of_unlike_sites_e": {"Rh1": -1.57, "Rh2": -1.41}, "mean_basin_volumes_Å3": {"Ce": 17.4, "Mg": 5.6, "Rh": 24.1}}, "structure": {"cell": {"a": 4.593, "c": 5.518}, "sites": [["Ce", "1a", 0, 0, 0], ["Mg", "2d", "1/3", "2/3", 0.3531], ["Rh", "1b", 0, 0, 0.5], ["Rh", "2d", "1/3", "2/3", 0.8324]], "relaxed_in": "r²SCAN", "starting_structure": "a calculated one from the Alexandria database"}, "ground_state": {"method": "r²SCAN", "program": "our DFT code", "energy_above_hull_meV_per_atom": 0, "magnetic_order": "none"}, "run_times": {"this_property": ["Our DFT code, r²SCAN single point with Bader charges (6 atoms, 972 k-points): 33 s on 4 vCPUs (Intel Xeon)."]}}